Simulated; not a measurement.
{"formula": "KNiAu3(CN)6", "space_group": "P312", "property": "magnetic ground state among collinear orders", "method": {"name": "r²SCAN", "program": "dft", "known_error": "On insulators without a U in our tests, it told rightly whether a magnet has a net moment or is an antiferromagnet in 124 of 135, missed measured ordered moments by 0.4 μB on average, and gave an order to 9 of 22 that really have none. Its competing phases and elements may have used any of our builds. Put on one zero, their energies agreed within 0.13 meV per atom in nine of ten, but about one magnetic run in fifty ended in another state."}, "notes": ["The moments are spins alone, and a site's is that within a sphere whose radius is about 0.4 of its atom's shortest bond.", "The values with spin–orbit coupling rest on a further run, with no atom moved and the spins started along c. All the others leave it out.", "With spin–orbit coupling a gap in r²SCAN is usually too narrow, so it needn't be nearer the real one than the gap without."], "caution": "Some of these results are doubtful; see the notes after them.", "structure": {"cell": {"a": 6.815, "c": 7.671}, "sites": [["K", "1a", 0, 0, 0], ["Ni", "1c", "1/3", "2/3", 0], ["Au", "3k", 0.8289, 0.1711, 0.5], ["C", "6l", 0.3398, 0.0093, 0.2853], ["N", "6l", 0.0923, 0.4267, 0.1623]], "relaxed_in": "r²SCAN", "starting_structure": "a calculated one from the Materials Project"}, "values": {"magnetic_order": "ferromagnetic", "kind_of_order_is_decided_in_this_method": false, "net_moment_μB_per_formula_unit": 2.0, "magnetisation_T": 0.076, "site_moments_μB": {"Ni": 1.68}, "with_spin_orbit": {"sizes_of_spin_moments_μB": {"Ni": 1.68}, "net_spin_moment_μB_per_formula_unit": 2.0}, "without_it_on_the_same_k_points": {"sizes_of_spin_moments_μB": {"Ni": 1.68}, "net_spin_moment_μB_per_formula_unit": 2.0}, "list_of_orders": [{"order": "spins opposed in none of the Ni–Ni pairs at 6.81 Å and all at 7.67 Å", "energy_meV_per_magnetic_atom": -0.2}, {"order": "spins opposed in 2/3 of the Ni–Ni pairs at 6.81 Å and none at 7.67 Å", "energy_meV_per_magnetic_atom": -0.2}, {"order": "spins opposed in 2/3 of the Ni–Ni pairs at 6.81 Å and all at 7.67 Å", "energy_meV_per_magnetic_atom": 0.0}, {"order": "parallel spins", "energy_meV_per_magnetic_atom": 0}]}, "ground_state": {"method": "r²SCAN", "program": "dft", "energy_above_hull_meV_per_atom": 228}, "notes_on_the_results": {"notes": ["By their coarse meshes of k-points, the list's energies can be several meV off.", "The lowest orders that were compared lie within 1 meV per magnetic atom of each other, so in this method the crystal would order only below about 10 K, if at all, unless other pairs of spins couple more strongly.", "The magnetic order is undecided, since the lowest states are too close to rank with confidence. One of them has opposed spins and no net moment, and the values are for another.", "No state is clearly lower than this one, of those found from five collinear starts. The list's distances and energies, per Ni, are from rougher runs with fewer k-points, on the structure relaxed from parallel spins. With the full k-points, and relaxed only where that promised a gain, the best other state lies 0.2 meV per Ni lower. That is so slight that parallel spins are shown by convention. The gap depends on the order: in r²SCAN and on the same k-points, another state, with opposed spins and no net moment, has a gap that is 0.09 eV wider. The list leaves out the state without moments, which lies at +1952.", "Without a U, the gap in r²SCAN of a compound with moments on an open d shell can be several times too narrow."]}}